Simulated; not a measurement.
{"formula": "NaYUS4", "space_group": "Imma", "property": "Bader charges", "method": {"name": "r²SCAN+rVV10, with Bader's analysis of the density", "program": "our DFT code", "known_error": "In our tests on over 100 crystals, our DFT code's and VASP's mean charges of an element differed by 0.01 e in the median, and by about 0.3 e at most, in perchlorates, where our DFT code's match a calculation with all the electrons."}, "notes": ["Sites are numbered by element in the order of the structure's list, and are given only where an element's atoms differ by 0.05 e or more.", "A Bader charge is not an oxidation state: in a salt it's usually smaller, and in an alloy it also counts how the atoms share the space.", "Our own script averages the atoms' charges, and gives any maximum of the density on a bond between two like atoms of a non-metal or metalloid to those atoms.", "The values leave out spin–orbit coupling.", "The remaining notes are on the crystal's structure and ground state.", "A partly filled 5f shell has several states in r²SCAN, and a calculation can end in one that is up to 0.1 eV per atom above the lowest, with another gap and another ranking of the magnetic orders.", "The ground state's moments on uranium are the spins alone, without the orbital moments that spin–orbit coupling brings. The real moments on uranium, and their order, may be quite different, or they may vanish.", "r²SCAN puts the filled 5f levels of uranium too high and the empty ones too low, so the real gap may be much wider than r²SCAN's.", "With spin–orbit coupling a gap in r²SCAN+rVV10 is usually too narrow, so it needn't be nearer the real one than the gap without.", "r²SCAN+rVV10 can choose the wrong magnetic order, or give one to a crystal that really has none."], "values": {"mean_charges_e": {"Na": 0.86, "Y": 2.04, "U": 2.15, "S": -1.26}, "charges_of_unlike_sites_e": {"S1": -1.29, "S2": -1.23}, "mean_basin_volumes_Å3": {"Na": 10.4, "Y": 14.6, "U": 20.0, "S": 35.4}}, "structure": {"cell": {"a": 8.02, "b": 8.294, "c": 11.332}, "sites": [["Na", "4e", 0, 0.25, 0.6333], ["Y", "4c", 0.25, 0.25, 0.25], ["U", "4a", 0, 0, 0], ["S", "8h", 0, 0.0261, 0.2371], ["S", "8i", 0.223, 0.25, 0.0083]], "relaxed_in": "r²SCAN+rVV10", "starting_structure": "a calculated one from the Alexandria database"}, "ground_state": {"method": "r²SCAN+rVV10", "program": "our DFT code", "energy_above_hull_meV_per_atom": 64, "magnetic_order": "antiferromagnetic"}, "run_times": {"this_property": ["Our DFT code, r²SCAN+rVV10 single point with Bader charges (28 atoms, 108 k-points, spin-polarised): 1.9 min on 16 vCPUs (AMD EPYC)."]}}